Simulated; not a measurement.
{"material": "A free film of wurtzite (P6₃mc) GaN with (11-20) faces, 7 layers of cations thick, at its crystal's own lattice, bare", "series": ["A free film of wurtzite (P6₃mc) GaN with (11-20) faces, at its crystal's own lattice, bare. What changes is the thickness.", "A free film of a compound in the phase wurtzite (P6₃mc) with (11-20) faces, 7 layers of cations thick, at its crystal's own lattice, bare. What changes is the compound."], "method": "Plane-wave PAW DFT in VASP 6.6.1, with static nuclei and a 600 eV cutoff, on a neutral periodic film of Ga14N14 with 14 Å of vacuum and a dipole correction. It was cut from the crystal's r²SCAN+rVV10 structure (indexed on a cell of 3.185, 3.185 and 5.188 Å at 90.0°, 90.0° and 120.0°), with a face of 5.188 × 5.516 Å at 90.0°. Energies are on a 2×3 k-mesh that is shifted off Γ. Levels are on a 4×4 one with Γ, which can miss a band's edge, and so are HSE06's energies, as differences from r²SCAN+rVV10's. One-shot HSE06 is HSE06's energy and levels on r²SCAN+rVV10's orbitals, without self-consistency. There is no vibrational energy, substrate or electrode. The learned potential PET-MAD, with an electrostatic term of ours, relaxed 183 arrangements of a face on 1 cut between the layers of cations, with the inside held, and then 10 whole films. With its steps, r²SCAN+rVV10 relaxed 1 structure. No larger cell was searched, and no other phase unless the film fell into it. Every atom was free, with no symmetry. The other functionals' values are single points on that structure and on its crystal's. By our own marks, a film keeps its phase if at most a twentieth of its middle layers' bonds break, as few are new, and as vectors they lie within 0.28 Å of the crystal's on average. A bond that moves by over 1.2 Å counts as broken.", "known_errors": ["r²SCAN+rVV10's bare surface energies, as means over Wulff shapes, against 17 measured on oxides, nearly all by calorimetry on powders: 28% off on average (our mark is 25%), and 7 are too large in size; the changes between them are 79% off (mark 50%), and 37 of 49 go the right way. This missed our marks. The measurements disagree too: monoclinic ZrO2 has 3.45 J/m² by its heat of solution (Radha et al., 2009), and 1.93 by that of adsorbing water (Drazin and Castro, 2015).", "r²SCAN+rVV10's shifts of the outer atoms, against 18 from diffraction on TiO2, Al2O3, MgO and ZnO: 64% off on average (our mark is 40%), and 12 are too large in size; 16 of 18 have the right sign. This missed our marks.", "The crystals' ionisation energies in HSE06, one-shot or self-consistent, against 9 from photoemission on oxides and GaN: 7% off on average (our mark is 10%), and 3 are too large in size; the changes between them are 71% off (mark 50%), and 24 of 27 go the right way. This missed our marks.", "A search with twice the effort, from another seed, found a lower form, by over 0.02 J/m², in 0 of 40 bare films that keep their phase. The largest gain was 0.00 J/m², or 0% of their mean surface energy.", "The records give the forms so found, but a film with no such start may have missed as much.", "In PBEsol, Quantum ESPRESSO's energies for each area differ from VASP's by 1.1% on average, in 82 of our bare films.", "On average over the 22 of our bare GaN films that had both, one-shot HSE06 differs from self-consistent HSE06 by 0.2% in the energy for each area, +0.15 eV (+2.4%) in the ionisation energy and -0.00 eV (-0.1%) in the gap."], "thickness_at_the_crystal's_density_nm": 1.11, "r²SCAN+rVV10_phase": "Of the 40 bonds that its middle has as cut, it has broken 0, and it has made 0 new. As vectors they lie 0.05 Å from the crystal's. The coordination there is 4.0. So it keeps its phase.", "energies": {"about": "The film's energy over that of its crystal, for the area of its two faces, so it's their mean.", "surface_energy_J_per_m2": {"r²SCAN+rVV10": 2.191, "r²SCAN": 1.965, "PBEsol": 1.865, "LDA": 2.042, "one-shot HSE06": 1.875, "spread_as_percent_of_the_main_value": 15}, "the_compound's_usual_phase": "wurtzite (P6₃mc)", "the_film's_energy_over_that_phase's_crystal_meV_per_cation": {"r²SCAN+rVV10": 559.1, "r²SCAN": 501.3, "PBEsol": 475.9, "LDA": 521.1, "one-shot HSE06": 478.5}}, "r²SCAN+rVV10_stress": {"about": "The film's stress beyond its crystal's, as the mean of its two faces. It's positive where a face would shrink, and x is along the cell's first axis.", "surface_stress_N_per_m": {"xx": -0.81, "yy": -0.71, "xy": 0.0}}, "r²SCAN+rVV10_polarisation": {"cations'_mean_shift_against_the_anions_along_x_y_and_the_normal_A": {"in_the_crystal": [0.64, 0.0, 0.0], "in_the_film's_middle": [0.641, 0.0, 0.0]}, "about_that_shift": "The film's is the crystal's, plus the mean change in each middle cation's offset from the centre of the 5 anions that are its nearest in the unstrained crystal.", "that_shift_in_the_middle_along_the_crystal's_as_percent_of_it": 100}, "levels_eV": {"the_top's_vacuum_over_the_bottom's": {"r²SCAN+rVV10": 0.0, "r²SCAN": 0.0, "PBEsol": 0.0, "LDA": 0.0}, "about_the_edges": "Against the vacuum beside each face. The film's own edges are its last filled and first empty levels, wherever in the film they lie. The crystal's edges are those of the bulk, placed by the mean potential at the middle layers' cations, so they leave out surface states and confinement.", "the_film's_own_edges": {"r²SCAN+rVV10": {"top": {"ionisation_energy": 6.1, "electron_affinity": 3.96}, "bottom": {"ionisation_energy": 6.1, "electron_affinity": 3.97}, "gap": 2.14}, "one-shot HSE06": {"top": {"ionisation_energy": 6.66, "electron_affinity": 3.65}, "bottom": {"ionisation_energy": 6.66, "electron_affinity": 3.65}, "gap": 3.01}}, "the_crystal's_edges": {"r²SCAN+rVV10": {"top": {"ionisation_energy": 6.12, "electron_affinity": 3.83}, "bottom": {"ionisation_energy": 6.12, "electron_affinity": 3.84}, "gap": 2.28}, "one-shot HSE06": {"top": {"ionisation_energy": 6.66, "electron_affinity": 3.51}, "bottom": {"ionisation_energy": 6.67, "electron_affinity": 3.51}, "gap": 3.16}}}, "r²SCAN+rVV10_structure": {"about": "Coordinations are Hoppe's effective ones, with their weighted bond lengths. An anion's charge is Bader's, with its hydrogens'. A face's anions are those down to 1.2 Å under its outer layer of cations.", "space_group_within_0.05_A": "Pmc2_1", "its_cut_leaves_two_like_faces": true, "the_crystal": {"coordination": 4.0, "bond_A": 1.949, "bader_charge_e": 1.62, "anions": ["2 N on 4 cations at 1.95 Å, -1.62 e"]}, "layers_of_cations_from_the_top": {"coordination": [3.0, 4.0, 4.0, 4.0, 4.0, 4.0, 3.0], "bond_A": [1.869, 1.945, 1.954, 1.947, 1.954, 1.945, 1.869], "bader_charge_e": [1.52, 1.62, 1.61, 1.62, 1.61, 1.62, 1.52]}, "spacings_between_them_A": [1.337, 1.655, 1.579, 1.579, 1.655, 1.336], "their_changes_from_the_crystal's_percent": [-16.0, 3.9, -0.9, -0.8, 3.9, -16.1], "each_face's_anions_and_any_foreign_ones_inside": {"top": ["2 N on 3 cations at 1.87 Å, -1.53 e"], "bottom": ["2 N on 3 cations at 1.87 Å, -1.53 e"]}, "cell_A": [[5.188, 0.0, 0.0], [0.0, 5.516, 0.0], [0.0, 0.0, 23.6]], "fractional_positions": {"N": "0.3736 0.3272 0.7029; 0.8736 0.6664 0.7029; 0.8758 0.1632 0.6353; 0.3758 0.8303 0.6353; 0.3783 0.3283 0.5677; 0.8783 0.6653 0.5676; 0.3772 0.8303 0.5000; 0.8772 0.1633 0.5000; 0.3784 0.3283 0.4324; 0.8783 0.6653 0.4323; 0.3759 0.8304 0.3647; 0.8759 0.1632 0.3647; 0.3737 0.3273 0.2972; 0.8737 0.6664 0.2971", "Ga": "0.5238 0.6302 0.6937; 0.0239 0.3634 0.6937; 0.4999 0.1607 0.6370; 0.9999 0.8330 0.6370; 0.5015 0.6623 0.5669; 0.0015 0.3313 0.5669; 0.5004 0.1638 0.5000; 0.0004 0.8299 0.5000; 0.5015 0.6623 0.4331; 0.0015 0.3313 0.4331; 0.5000 0.1607 0.3630; 0.0000 0.8329 0.3630; 0.0240 0.3635 0.3064; 0.5240 0.6303 0.3064"}}, "run_times": ["a crystal's r²SCAN+rVV10 relaxation in VASP, with steps from PET-MAD (4 atoms): 391 s on 8 vCPUs (AMD EPYC).", "a search of the faces with the learned potential PET-MAD, 2 runs (28 atoms): 83 to 120 s each on 16 vCPUs (Intel Xeon).", "a film's r²SCAN+rVV10 relaxation in VASP, with steps from PET-MAD (28 atoms): 349 s on 16 vCPUs (AMD EPYC).", "a film's single points in VASP, in r²SCAN+rVV10, r²SCAN, PBEsol and the LDA, with Bader's charges by critic2 (28 atoms): 622 s on 16 vCPUs (Intel Xeon).", "a film's one-shot HSE06 single point in VASP, after one in r²SCAN+rVV10 (28 atoms): 1,361 s on 16 vCPUs (AMD EPYC).", "a crystal's single points in VASP, in r²SCAN+rVV10, r²SCAN, PBEsol and the LDA, with Bader's charges by critic2, 2 runs (4 atoms): 211 to 286 s each on 8 vCPUs (AMD EPYC).", "a crystal's one-shot HSE06 single point in VASP, after one in r²SCAN+rVV10, 2 runs (4 atoms): 320 to 599 s each on 8 vCPUs (AMD EPYC)."]}